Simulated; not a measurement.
{"material": "amorphous SiO₂/largely crystalline HfO₂ with an oxide layer of 50% Ca and 50% La, at 3.6×10¹⁴ cations/cm²", "family": "thinner and thicker dipole layers between amorphous silica and largely crystalline hafnia", "design": {"dopant": "Ca", "codopant": "La", "share": 50, "cations": 4}, "added_cations_1e14_per_cm2": {"Ca": 1.81, "La": 1.81}, "method": "Learned potentials made this structure. NEP89 quenched the two films, and PET-MAD relaxed them, and then, with every mass set to 25 u, melted the middle of the stack at 5000 K, held it at 3200 K for 4.5 ps, cooled it to 1400 K in 9 ps and then to 100 K, and relaxed it. r²SCAN at 500 eV (PAW, Γ point, dipole correction) then relaxed it for up to 12 steps, towards 0.12 eV/Å. Atoms tagged 0 stayed where the potentials put them, and those tagged 2 moved as one body. The undoped stacks' and crystalline oxides' values were calculated beforehand in the DFT code, with the same PAW files. A threshold shift is the vacuum step of a blank, which is the same stack with a layer of HfO₂, less this stack's. The blank's layer has as many cations as this one. What HSE06 adds to the blank is taken from a blank with eight. No cell was tested for whether bonds still join the silica to the hafnia.", "check_against_measurements": "At this dose the method failed its check. With La, Al and Y, mean shifts from the blank were 0.165 V off, where predicting no shift gives 0.166, though the three came out in the measured order. From the stack with no layer, which wasn't the check's zero, they were 0.05 V off. The measured values were interpolated or scaled from other doses, and the other elements and quantities are unchecked at this one. No measured shift was compared for Ca. Measured with La alone, in other stacks: −55 mV for each 10¹⁴/cm² (Suarez-Segovia et al., IEEE Electron Device Letters), and −0.35 V from a cap of unknown dose (Sato et al., VLSI Symposium 2008).", "limits": "There is no silicon channel, gate metal or fixed charge, and the layer was put at the interface by hand. The potentials have no explicit long-range electrostatics. PET-MAD's energies favour large dipoles more than r²SCAN's do, so it probably exaggerates differences between layers. The slab's free faces can set its gap. The melt's height is fixed by an assumed volume for each oxide, which the added thickness mostly repeats.", "note": "This is one small glass. Its step scatters from glass to glass by 0.6 to 1.2 V, depending on the layer, so only the mean of many is a prediction. A state's shares are as the DFT code divides it among the atoms, and another division would give other shares.", "zero_of_the_shifts": "The blank only adds HfO₂ to HfO₂, which should shift nothing, yet its vacuum step lies 0.21 ± 0.05 V from that of the stack with no layer, for an unknown cause. So the zero of these shifts is unsure by about that much, and those from the blank were mostly more negative than the measured ones.", "threshold_shift_of_all_cells_V": {"mean": -0.35, "standard_error": 0.078, "cells": 127, "mean_from_the_stack_with_no_layer": -0.136}, "r2SCAN": {"vacuum_step_hafnia_less_silica_eV": -1.599, "slab_gap_eV": 3.918, "highest_filled_state_shares": {"Si": 0.01, "O": 0.96, "Hf": 0.03, "La": 0.01, "Ca": 0.0}, "lowest_empty_state_shares": {"Si": 0.0, "O": 0.42, "Hf": 0.58, "La": 0.0, "Ca": 0.0}, "threshold_shift_V": 0.997, "largest_force_left_eV_per_angstrom": 0.08, "dopants": {"Ca": {"effective_coordination_number": 3.88, "oxygen_bond_angstrom": 2.329, "share_of_its_oxygens_on_Si": 0.57, "share_of_its_oxygens_on_Hf": 0.71}, "La": {"effective_coordination_number": 6.1, "oxygen_bond_angstrom": 2.467, "share_of_its_oxygens_on_Si": 0.2, "share_of_its_oxygens_on_Hf": 0.87}}, "Si_O_Si_bridges": 43, "oxygens_on_one_Si": 10, "O_O_bonds": 0}, "structure_from_the_learned_potentials": {"cell_angstrom": [10.5, 10.5, 28.0], "elements": "Si Si O O O O O Si O O Si O O O Si O O O Si O O Si Si O O O O Si O O O O Si O Si O Si O Si O O O O O Si O Si Si Si O O Si Si O O O O O O Si O O O O O Si O Si Si O Si O O O O Hf O Hf Hf Hf O O O O O O Hf Hf Hf O O O Hf Hf Hf O O O O O Hf O O O O Hf Hf O O Hf O Hf O O O Hf Hf O O O Hf Hf O O Hf O Hf Hf O Hf O Hf O O O O O O O O O O O O La O Ca O La O O Ca O", "tags": "000111010100000011001001000110110001111011011111100000000101101100010110222122122112112112122112112122221111222212121212121111222122111111112222111111111", "positions_angstrom": [[7.484, 8.54, 6.318], [7.099, 0.85, 6.307], [1.597, 6.34, 5.976], [5.449, 0.277, 12.023], [5.58, 4.755, 12.248], [8.209, 0.4, 11.629], [4.735, 9.194, 8.985], [1.742, 9.3, 11.643], [6.748, 2.186, 5.441], [10.083, 2.846, 11.761], [2.865, 2.581, 6.443], [6.34, 3.605, 7.551], [8.898, 7.745, 6.365], [1.711, 3.65, 6.007], [1.023, 4.974, 6.618], [5.766, 0.5, 7.207], [3.402, 6.22, 11.888], [5.522, 7.139, 13.263], [5.43, 6.338, 6.082], [4.28, 2.982, 5.803], [6.502, 2.499, 11.162], [6.027, 9.98, 8.457], [9.657, 0.68, 8.137], [8.413, 7.483, 15.041], [5.428, 6.012, 7.697], [2.886, 7.628, 7.933], [1.308, 4.886, 8.22], [4.577, 5.868, 12.96], [1.312, 6.452, 10.439], [9.919, 5.189, 6.426], [6.613, 0.347, 9.656], [9.99, 4.592, 9.89], [6.574, 5.019, 8.334], [10.076, 2.051, 8.931], [5.82, 3.424, 6.01], [1.662, 3.018, 10.23], [6.733, 0.884, 11.161], [3.865, 2.262, 12.809], [1.799, 6.44, 11.982], [6.456, 7.503, 5.652], [3.59, 1.237, 10.352], [8.726, 8.321, 11.298], [7.07, 8.876, 7.866], [1.59, 7.978, 12.556], [5.675, 3.87, 10.901], [6.573, 4.844, 9.931], [8.714, 5.859, 15.169], [3.944, 0.945, 11.915], [9.247, 9.768, 10.938], [3.097, 2.569, 8.043], [2.08, 8.963, 5.847], [1.762, 10.338, 6.677], [2.645, 7.499, 6.328], [8.332, 1.097, 7.327], [2.472, 10.2, 8.121], [7.482, 9.965, 5.507], [10.321, 6.966, 8.377], [2.474, 8.874, 10.295], [4.007, 6.961, 5.639], [0.47, 5.76, 9.293], [2.793, 10.34, 12.431], [2.395, 1.121, 5.922], [9.43, 10.087, 9.328], [4.263, 3.69, 10.134], [0.201, 0.15, 7.007], [9.241, 6.435, 7.255], [7.943, 5.784, 7.947], [0.024, 3.05, 10.2], [3.154, 8.936, 8.855], [0.303, 10.061, 11.573], [3.114, 2.644, 9.648], [5.884, 4.93, 5.354], [5.569, 4.05, 20.629], [5.572, 7.55, 20.623], [8.097, 0.556, 20.823], [0.017, 7.868, 18.542], [8.094, 7.554, 20.82], [4.313, 0.55, 22.207], [5.942, 0.241, 17.79], [9.563, 4.052, 22.218], [2.843, 7.547, 20.814], [2.245, 5.503, 18.89], [2.772, 3.824, 16.848], [0.322, 0.563, 20.625], [9.687, 10.493, 15.325], [7.542, 5.64, 19.082], [4.314, 4.048, 22.212], [6.346, 3.746, 16.885], [2.828, 1.508, 17.365], [5.603, 2.302, 22.586], [5.508, 3.22, 15.26], [0.318, 4.05, 20.635], [9.563, 7.553, 22.207], [10.332, 3.88, 13.505], [9.089, 4.35, 18.951], [3.163, 2.296, 22.641], [2.547, 9.317, 15.382], [7.993, 2.99, 17.974], [0.354, 9.304, 22.569], [10.463, 3.515, 17.644], [1.731, 9.3, 21.102], [0.321, 7.549, 20.625], [2.847, 0.553, 20.816], [3.164, 9.298, 22.627], [5.183, 5.024, 17.844], [9.508, 1.845, 16.669], [3.653, 4.108, 18.772], [7.809, 0.68, 17.002], [8.413, 5.808, 22.64], [9.566, 0.554, 22.21], [5.574, 0.56, 20.627], [1.727, 2.3, 21.115], [10.176, 5.903, 18.445], [5.602, 9.301, 22.574], [1.525, 3.045, 14.219], [6.979, 5.802, 21.112], [3.601, 3.252, 14.551], [8.094, 4.053, 20.832], [3.828, 5.243, 14.234], [3.164, 5.803, 22.638], [8.308, 9.311, 15.992], [6.982, 9.304, 21.11], [4.278, 7.552, 16.842], [8.629, 5.21, 13.664], [2.74, 8.641, 17.183], [5.118, 2.241, 17.907], [4.312, 7.547, 22.202], [1.726, 5.797, 21.114], [8.416, 9.303, 22.638], [1.099, 5.123, 17.077], [0.353, 5.805, 22.586], [6.979, 2.304, 21.117], [1.545, 9.119, 18.889], [8.896, 8.528, 17.679], [6.245, 9.369, 16.197], [10.26, 5.402, 15.558], [0.949, 1.11, 16.863], [2.464, 2.468, 19.081], [1.204, 7.271, 17.022], [6.602, 9.371, 18.985], [8.415, 2.302, 22.646], [5.602, 5.801, 22.579], [0.355, 2.3, 22.589], [2.843, 4.049, 20.829], [1.276, 0.588, 14.467], [9.429, 2.697, 14.969], [4.638, 8.594, 14.727], [0.942, 5.398, 12.807], [6.292, 7.233, 17.922], [3.89, 10.316, 17.759], [7.612, 5.295, 16.248], [7.617, 6.746, 12.312], [3.319, 1.452, 15.455]]}, "structure_after_r2SCAN": {"cell_angstrom": [10.5, 10.5, 28.0], "elements": "Si Si O O O O O Si O O Si O O O Si O O O Si O O Si Si O O O O Si O O O O Si O Si O Si O Si O O O O O Si O Si Si Si O O Si Si O O O O O O Si O O O O O Si O Si Si O Si O O O O Hf O Hf Hf Hf O O O O O O Hf Hf Hf O O O Hf Hf Hf O O O O O Hf O O O O Hf Hf O O Hf O Hf O O O Hf Hf O O O Hf Hf O O Hf O Hf Hf O Hf O Hf O O O O O O O O O O O O La O Ca O La O O Ca O", "tags": "000111010100000011001001000110110001111011011111100000000101101100010110222122122112112112122112112122221111222212121212121111222122111111112222111111111", "positions_angstrom": [[7.484, 8.54, 6.318], [7.099, 0.85, 6.307], [1.597, 6.34, 5.976], [5.435, 0.237, 11.992], [5.567, 4.73, 12.238], [8.207, 0.37, 11.626], [4.735, 9.194, 8.985], [1.732, 9.19, 11.617], [6.748, 2.186, 5.441], [10.067, 2.73, 11.699], [2.865, 2.581, 6.443], [6.34, 3.605, 7.551], [8.898, 7.745, 6.365], [1.711, 3.65, 6.007], [1.023, 4.974, 6.618], [5.766, 0.5, 7.207], [3.309, 6.06, 11.949], [5.378, 7.076, 13.292], [5.43, 6.338, 6.082], [4.28, 2.982, 5.803], [6.516, 2.477, 11.182], [6.027, 9.98, 8.457], [9.657, 0.68, 8.137], [8.251, 7.193, 14.801], [5.428, 6.012, 7.697], [2.886, 7.628, 7.933], [1.308, 4.886, 8.22], [4.508, 5.748, 13.004], [1.27, 6.412, 10.46], [9.919, 5.189, 6.426], [6.621, 0.344, 9.65], [9.98, 4.564, 9.878], [6.574, 5.019, 8.334], [10.076, 2.051, 8.931], [5.82, 3.424, 6.01], [1.672, 3.008, 10.226], [6.736, 0.867, 11.162], [3.76, 2.198, 12.687], [1.72, 6.335, 12.011], [6.456, 7.503, 5.652], [3.556, 1.155, 10.288], [8.684, 8.298, 11.292], [7.07, 8.876, 7.866], [1.564, 7.895, 12.556], [5.683, 3.841, 10.901], [6.568, 4.816, 9.924], [8.522, 5.575, 14.997], [3.914, 0.864, 11.846], [9.228, 9.732, 10.926], [3.097, 2.569, 8.043], [2.08, 8.963, 5.847], [1.762, 10.338, 6.677], [2.645, 7.499, 6.328], [8.332, 1.097, 7.327], [2.472, 10.2, 8.121], [7.482, 9.965, 5.507], [10.321, 6.966, 8.377], [2.456, 8.789, 10.271], [4.007, 6.961, 5.639], [0.451, 5.74, 9.291], [2.82, 10.209, 12.391], [2.395, 1.121, 5.922], [9.436, 10.082, 9.329], [4.279, 3.627, 10.135], [0.201, 0.15, 7.007], [9.241, 6.435, 7.255], [7.943, 5.784, 7.947], [0.034, 3.03, 10.176], [3.154, 8.936, 8.855], [0.302, 9.982, 11.577], [3.115, 2.607, 9.645], [5.884, 4.93, 5.354], [5.436, 3.546, 20.394], [5.439, 7.046, 20.388], [7.964, 0.052, 20.589], [-0.089, 7.396, 18.306], [7.961, 7.051, 20.586], [4.18, 0.046, 21.972], [5.825, -0.152, 17.674], [9.43, 3.548, 21.984], [2.71, 7.043, 20.579], [2.108, 4.988, 18.675], [2.702, 3.349, 16.66], [0.189, 0.059, 20.39], [9.484, 10.186, 15.101], [7.392, 5.134, 18.839], [4.181, 3.544, 21.977], [6.217, 3.414, 16.732], [2.675, 1.061, 17.1], [5.47, 1.798, 22.352], [5.428, 2.82, 15.128], [0.186, 3.546, 20.401], [9.43, 7.049, 21.973], [10.222, 3.737, 13.449], [8.986, 3.902, 18.739], [3.03, 1.792, 22.406], [2.276, 9.078, 15.26], [7.906, 2.637, 17.639], [0.222, 8.801, 22.335], [10.376, 3.077, 17.447], [1.598, 8.797, 20.868], [0.188, 7.045, 20.39], [2.714, 0.049, 20.581], [3.031, 8.794, 22.393], [4.984, 4.66, 17.652], [9.362, 1.468, 16.462], [3.564, 3.599, 18.593], [7.779, 0.23, 17.025], [8.28, 5.304, 22.405], [9.433, 0.05, 21.975], [5.441, 0.056, 20.392], [1.594, 1.796, 20.88], [10.067, 5.441, 18.243], [5.47, 8.797, 22.339], [1.42, 2.927, 14.204], [6.846, 5.299, 20.877], [3.499, 3.022, 14.505], [7.962, 3.549, 20.598], [3.825, 5.006, 14.25], [3.032, 5.299, 22.403], [8.163, 9.0, 15.836], [6.849, 8.801, 20.876], [4.19, 7.275, 16.503], [8.458, 4.949, 13.49], [2.604, 8.233, 16.946], [5.061, 1.885, 17.786], [4.179, 7.044, 21.967], [1.594, 5.293, 20.88], [8.283, 8.8, 22.404], [1.001, 4.666, 16.872], [0.22, 5.301, 22.351], [6.846, 1.8, 20.882], [1.429, 8.656, 18.674], [8.809, 8.059, 17.433], [6.12, 9.166, 15.971], [10.033, 5.052, 15.427], [0.796, 0.741, 16.627], [2.355, 1.957, 18.857], [1.135, 6.789, 16.819], [6.465, 8.871, 18.76], [8.282, 1.799, 22.411], [5.47, 5.298, 22.344], [0.222, 1.796, 22.354], [2.71, 3.545, 20.595], [1.05, 0.42, 14.235], [9.367, 2.335, 14.755], [4.44, 8.728, 14.493], [0.819, 5.317, 12.817], [6.139, 6.804, 17.625], [3.784, 9.922, 17.538], [7.379, 5.042, 16.039], [7.527, 6.74, 12.358], [3.206, 1.096, 15.189]]}, "run_times": ["melt and quench of 2 cells with the learned potential PET-MAD, 64 runs (153 atoms): 2,078 to 5,791 s each on 4 vCPUs (AMD EPYC, Intel Xeon).", "r²SCAN relaxation, 127 runs (153 atoms): 92 to 796 s each on 16 vCPUs (AMD EPYC, Intel Xeon).", "HSE06 single point, 4 runs (153 atoms): 467 to 1,190 s each on 16 vCPUs (AMD EPYC, Intel Xeon)."]}